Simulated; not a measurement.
{"formula": "BaTeO4", "space_group": "P2_1/c", "property": "Bader charges", "method": {"name": "r²SCAN, with Bader's analysis of the density", "program": "our DFT code", "known_error": "In our tests on over 100 crystals, our DFT code's and VASP's mean charges of an element differed by 0.01 e in the median, and by about 0.3 e at most, in perchlorates, where our DFT code's match a calculation with all the electrons."}, "notes": ["Sites are numbered by element in the order of the structure's list, and are given only where an element's atoms differ by 0.05 e or more.", "A Bader charge is not an oxidation state: in a salt it's usually smaller, and in an alloy it also counts how the atoms share the space.", "Our own script averages the atoms' charges, and gives any maximum of the density on a bond between two like atoms of a non-metal or metalloid to those atoms.", "The values leave out spin–orbit coupling.", "The remaining notes are on the crystal's structure and ground state.", "The gap in r²SCAN is typically 20 to 30% too narrow, by our tests."], "values": {"mean_charges_e": {"Ba": 1.68, "Te": 3.37, "O": -1.26}, "charges_of_unlike_sites_e": {"O1": -1.29, "O2": -1.25, "O3": -1.24, "O4": -1.28}, "mean_basin_volumes_Å3": {"Ba": 26.1, "Te": 9.0, "O": 16.6}}, "structure": {"cell": {"a": 5.957, "b": 5.045, "c": 14.485, "beta": 110.81}, "sites": [["Ba", "4e", 0.1523, 0.1885, 0.1619], ["Te", "4e", 0.4163, 0.2492, 0.4329], ["O", "4e", 0.1089, 0.1438, 0.3529], ["O", "4e", 0.286, 0.5687, 0.4744], ["O", "4e", 0.3912, 0.0746, 0.5537], ["O", "4e", 0.4911, 0.1303, 0.827]], "relaxed_in": "r²SCAN", "starting_structure": "a measured one from the Crystallography Open Database"}, "ground_state": {"method": "r²SCAN", "program": "our DFT code", "energy_above_hull_meV_per_atom": 0, "magnetic_order": "none"}, "run_times": {"this_property": ["Our DFT code, r²SCAN single point with Bader charges (24 atoms, 100 k-points): 19 s on 16 vCPUs (AMD EPYC)."]}}